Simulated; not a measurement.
{"formula": "C18H16N2O2", "space_group": "Pnc2", "property": "orbital make-up of the electronic states", "method": {"name": "r²SCAN+rVV10, with Löwdin's projections of the states", "program": "our DFT code", "known_error": "In our tests on 61 crystals, our DFT code and VASP agreed within 0.05 eV on a centre and 1 point on a share nine times in ten, but another choice of orbitals often changes a share by 10 to 60% of itself, and typically moves a centre by 0.1 eV, or by 0.3 for an early metal's d and 0.7 for a metal's p."}, "notes": ["Our DFT code projects the states on free atoms' orbitals, made orthogonal by Löwdin's method, and our own script averages over energy, so counts and shares are approximate.", "A shell's centre is the mean energy of the middle 80% of its filled states, over all its element's atoms, and its marks are the means around their 10% and 90% points. Its count includes its share of the bonds, so a formally empty shell has one too.", "Energies are from the valence-band top, and states are counted down to −12 eV. A shell may have gaps between its marks, so its centre is a mean and needn't be a level. Weight in a distant band can pull a mark far out, and the centre too.", "The shares of the highest filled and the lowest empty state are means over any states that are degenerate with them. Those within 0.3 eV can differ, since a flatter band nearby can outweigh that state.", "The rest of the states lies in shells that aren't named, such as most elements' outer s, or in no orbital, as between the atoms.", "The remaining notes are on the crystal's structure and ground state.", "In a crystal of molecules, the gap in r²SCAN+rVV10 was typically 35 to 45% narrower than by G₀W₀ in our tests."], "caution": "Some of these results are doubtful; see the notes after them.", "values": {"filled_shells": {"C 2p": {"electrons_per_atom": 2.8, "centre_eV": -4.49, "lower_mark_eV": -9.0, "upper_mark_eV": -0.6}, "H 1s": {"electrons_per_atom": 0.7, "centre_eV": -4.99, "lower_mark_eV": -9.8, "upper_mark_eV": -2.6}, "O 2p": {"electrons_per_atom": 4.6, "centre_eV": -2.95, "lower_mark_eV": -6.4, "upper_mark_eV": -0.3}, "N 2p": {"electrons_per_atom": 3.5, "centre_eV": -4.69, "lower_mark_eV": -10.6, "upper_mark_eV": -0.4}}, "shares_within_0.3_eV_of_the_valence_band_top_percent": {"C 2p": 72, "O 2p": 15, "N 2p": 8, "H 1s": 4, "the rest": 2}, "shares_within_0.3_eV_of_the_conduction_band_bottom_percent": {"C 2p": 72, "O 2p": 14, "N 2p": 4, "H 1s": 2, "the rest": 7}, "shares_of_the_highest_filled_state_percent": {"C 2p": 77, "O 2p": 12, "N 2p": 6, "H 1s": 4, "the rest": 1}, "shares_of_the_lowest_empty_state_percent": {"C 2p": 72, "O 2p": 14, "N 2p": 5, "H 1s": 2, "the rest": 7}}, "structure": {"cell": {"a": 7.234, "b": 12.64, "c": 7.264}, "sites": [["C", "4c", 0.0459, 0.1814, 0.0117], ["C", "4c", 0.127, 0.7418, 0.4686], ["C", "4c", 0.1364, 0.6494, 1], ["C", "4c", 0.2826, 0.6906, 0.3973], ["C", "4c", 0.2964, 0.5935, 0.9589], ["C", "4c", 0.3178, 0.0224, 0.4943], ["C", "4c", 0.4107, 0.0328, 0.1698], ["C", "4c", 0.4461, 0.745, 0.3615], ["C", "4c", 0.453, 0.6473, 0.8943], ["H", "4c", 0.0245, 0.1301, 0.1313], ["H", "4c", 0.0178, 0.6082, 0.0566], ["H", "4c", 0.0876, 0.1312, 0.8964], ["H", "4c", 0.1595, 0.235, 0.0449], ["H", "4c", 0.2757, 0.6066, 0.3666], ["H", "4c", 0.2898, 0.5161, 0.643], ["H", "4c", 0.4162, 0.0942, 0.0648], ["H", "4c", 0.4346, 0.2042, 0.805], ["O", "4c", 0.2858, 0.061, 0.6457], ["N", "4c", 0.3885, 0.083, 0.3503]], "relaxed_in": "r²SCAN+rVV10", "starting_structure": "a measured one from the Crystallography Open Database"}, "ground_state": {"method": "r²SCAN+rVV10", "program": "our DFT code", "energy_above_hull_meV_per_atom": 192, "magnetic_order": "none"}, "notes_on_the_results": {"notes": ["What a shell has below the lowest energy that is counted, as in the 2s bands of N, O and F, is left out, so its count can be short. That limit may run through a band here, so the marks and centres of N 2p may depend on it."]}, "run_times": {"this_property": ["Our DFT code, r²SCAN+rVV10 single point with density of states (76 atoms, 48 k-points, 320-point k-mesh for the density of states): 5.4 min on 16 vCPUs (Intel Xeon)."]}}